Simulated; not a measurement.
{"formula": "C9H15NO3", "space_group": "P2_1", "property": "spin–orbit splittings at the band edges", "method": {"name": "r²SCAN with spin–orbit coupling", "program": "dft", "known_error": "In our tests on 11 semiconductors with no atom heavier than tellurium, r²SCAN's split-off energies were typically 5% under the measured ones (in Carrier and Wei, arXiv:cond-mat/0403409), while its gaps are usually too narrow, and its spin splittings have had only one test against measurement (Sakano et al., arXiv:1205.3005)."}, "notes": ["The bands, and so the gap, were made self-consistent with spin–orbit coupling, with no atom moved.", "Coordinates of k are in the reciprocal axes of the conventional cell.", "The remaining notes are on the crystal's structure and ground state.", "In a crystal of molecules, the gap in r²SCAN+rVV10 was typically 35 to 45% narrower than by G₀W₀ in our tests."], "caution": "The crystal's structure or ground state is in some doubt; see the notes after the results.", "structure": {"cell": {"a": 5.356, "b": 7.733, "c": 11.112, "beta": 90.45}, "sites": [["C", "2a", 0.072, 0, 0.0696], ["C", "2a", 0.1147, 0.5265, 0.8315], ["C", "2a", 0.1918, 0.7143, 0.8157], ["C", "2a", 0.1899, 0.2592, 0.5736], ["C", "2a", 0.2258, 0.4239, 0.6479], ["C", "2a", 0.3183, 0.2769, 0.4521], ["C", "2a", 0.3908, 0.5804, 0.1917], ["C", "2a", 0.4291, 0.3766, 0.7398], ["C", "2a", 0.4452, 0.1826, 0.7271], ["H", "2a", 0.0283, 0.796, 0.801], ["H", "2a", -0.0082, 0.2299, 0.5588], ["H", "2a", 0.1203, 0.8635, 0.0639], ["H", "2a", 0.0066, 0.5419, 1.0163], ["H", "2a", 0.2413, 0.0743, 0.0877], ["H", "2a", 0.1973, 0.622, 0.2047], ["H", "2a", 0.2253, 0.3813, 0.402], ["H", "2a", 0.2903, 0.7591, 0.8961], ["H", "2a", 0.2698, 0.5367, 0.5927], ["H", "2a", 0.3136, 0.7287, 0.7382], ["H", "2a", 0.2939, 0.1565, 0.4011], ["H", "2a", 0.379, 0.9203, 0.573], ["H", "2a", 0.3902, 0.9375, 0.2753], ["H", "2a", 0.4059, 0.4422, 0.2088], ["H", "2a", 0.4377, 0.6063, 0.0978], ["O", "2a", 0.015, 0.4579, 0.7224], ["O", "2a", 0.3313, 0.4226, 0.8553], ["O", "2a", 0.4247, 0.8125, 0.5298], ["N", "2a", 0.3119, 0.1192, 0.6421]], "relaxed_in": "r²SCAN+rVV10", "starting_structure": "a measured one from the Crystallography Open Database"}, "values": {"r²SCAN_gap_without_the_coupling_eV": 4.64, "r²SCAN_gap_with_the_coupling_eV": 4.63, "valence_top_at": "zone-boundary point k = (0.5, 0.5, 0)", "conduction_bottom_at": "zone-boundary point k = (0.5, 0, −0.5)", "valence_spin_splitting_meV": 0, "conduction_spin_splitting_meV": 0, "conduction_spin_splitting_coefficient_α_eV_Å": "under 0.05"}, "ground_state": {"method": "r²SCAN+rVV10", "program": "dft", "energy_above_hull_meV_per_atom": 179, "magnetic_order": "none"}, "notes_on_the_results": {"notes": ["Without the coupling, neither edge is a threefold level that lies clear of the other bands, so no split-off energy is given.", "Spins at the valence edge: the band's two branches lie within 1 meV of each other. At the zone-boundary point k = (0.5, 0.5, 0) the level is fourfold, or nearly, so no one linear coefficient describes it.", "Spins at the conduction edge: the band's two branches lie within 1 meV of each other. Near the zone-boundary point k = (0.5, 0, −0.5) they have no splitting that is linear in k, or one with a coefficient under 0.05 eV Å.", "The remaining notes are on the crystal's structure and ground state.", "The crystal's relaxation moved far from the starting structure.", "Its volume ends 8% smaller than in the measured structure from which it began. The calculation leaves out thermal and zero-point expansion."]}, "run_times": {"this_property": ["r²SCAN single point, 2 runs (56 atoms): 9 s (24 k-points) and 15 s (105 k-points) on 16 vCPUs (AMD EPYC).", "r²SCAN single point with band energies, 2 runs (56 atoms, 24 k-points): 17 s (bands at 75 k-points) and 20 s (bands at 44 k-points) on 16 vCPUs (AMD EPYC).", "r²SCAN+SOC single point with band energies (56 atoms, 24 k-points, with a search for the band edges over many further k-points): 64 s on 16 vCPUs (AMD EPYC).", "Together these used 33 vCPU-minutes."]}}